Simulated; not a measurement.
{"formula": "Dy6FeTe2", "space_group": "P-62m", "property": "Bader charges", "method": {"name": "r²SCAN+rVV10, with Bader's analysis of the density", "program": "our DFT code", "known_error": "In our tests on ten compounds of lanthanides with 4f in the core, our DFT code's charge on the lanthanide was 0.03 to 0.08 e higher than VASP's, and no other element's differed by more."}, "notes": ["Sites are numbered by element in the order of the structure's list, and are given only where an element's atoms differ by 0.05 e or more.", "A Bader charge is not an oxidation state: in a salt it's usually smaller, and in an alloy it also counts how the atoms share the space.", "Our own script averages the atoms' charges, and gives any maximum of the density on a bond between two like atoms of a non-metal or metalloid to those atoms.", "Electrons between the atoms, as in an electride, count as an atom's unless the density has a maximum there.", "The values leave out spin–orbit coupling.", "The remaining notes are on the crystal's structure and ground state.", "Dy is calculated as trivalent, with its 4f electrons held in the core, so their moment and levels are left out. Its PAW file is pslibrary's, regenerated with an added f projector that was set by agreement with VASP.", "The ground state's values with spin–orbit coupling are our DFT code's without it, plus the changes that VASP finds in r²SCAN, since our DFT code can't add it with our PAW files that hold 4f electrons in the core.", "r²SCAN+rVV10 can give a metal moments that are too large, or that the real one lacks, and can choose the wrong order."], "structure": {"cell": {"a": 8.253, "c": 3.996}, "sites": [["Dy", "3f", 0.4004, 0, 0], ["Dy", "3g", 0.7622, 0, 0.5], ["Fe", "1a", 0, 0, 0], ["Te", "2d", "1/3", "2/3", 0.5]], "relaxed_in": "r²SCAN+rVV10", "starting_structure": "a measured one from the Crystallography Open Database"}, "values": {"mean_charges_e": {"Dy": 0.93, "Fe": -2.23, "Te": -1.69}, "charges_of_unlike_sites_e": {"Dy1": 1.01, "Dy2": 0.86}, "mean_basin_volumes_Å3": {"Dy": 22.1, "Fe": 29.3, "Te": 36.9}}, "ground_state": {"method": "r²SCAN+rVV10", "program": "our DFT code", "energy_above_hull_meV_per_atom": 3, "magnetic_order_without_4f_moments": "ferromagnetic"}, "notes_on_the_results": {"notes": ["The remaining notes are on the crystal's structure and ground state.", "Its lanthanide's own metal may have a lower magnetic order or stacking than we have counted, which could raise the energy above the hull slightly."]}, "run_times": {"this_property": ["Our DFT code, r²SCAN+rVV10 single point with Bader charges (9 atoms, 468 k-points, spin-polarised): 53 s on 16 vCPUs (AMD EPYC)."]}}